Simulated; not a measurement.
{"formula": "W2CrFe3", "space_group": "R-3m", "property": "magnetic moments under pressure", "method": {"name": "r²SCAN, from cells of slightly less and more volume with the shape and atoms relaxed, at 0 K", "program": "dft", "known_error": "In our tests of r²SCAN on three strongly magnetic metals, the net moment's fall with pressure was within 12% of the measured one in two of them, but three times too small in YFe₂, and in 29 crystals whose d ln m/d ln V was 1 or more, another meta-GGA found no magnetic order in half, and typically differed by a factor of two in the rest."}, "notes": ["The values leave out spin–orbit coupling.", "The remaining notes are on the crystal's structure and ground state.", "r²SCAN puts the magnetic metals Cr, Fe and Co too low in energy beside many of their compounds, so one that has been made can seem unstable, most of all where that element is among its competing phases.", "r²SCAN can give a metal moments that are too large, or that the real one lacks, and can choose the wrong order."], "caution": "Some of these results are doubtful; see the notes after them.", "values": {"log_moment_slope_with_log_volume": 3.1, "hydrostatic_bulk_modulus_GPa": 199}, "structure": {"cell": {"a": 4.75, "c": 11.647}, "sites": [["W", "6c", 0, 0, 0.3731], ["Cr", "3a", 0, 0, 0], ["Fe", "9d", 0.5, 0, 0.5]], "relaxed_in": "r²SCAN", "starting_structure": "a calculated one from the Alexandria database"}, "ground_state": {"method": "r²SCAN", "program": "dft", "energy_above_hull_meV_per_atom": 196, "magnetic_order": "antiferromagnetic"}, "notes_on_the_results": {"notes": ["With 2% less and more volume (steps of 0.02 in ln V), and the shape and atoms relaxed, in the same magnetic order, the pressure changes by +4.20 and −3.75 GPa, which is a bulk modulus of 199 GPa. Each 1% of volume changes a by 0.29% and c by 0.42%.", "The integral of the spin density's size, which is 1.30 μB per atom, changes by −6.20% when squeezed and by +6.22% when stretched, so d ln m/d ln V is 3.10.", "Its elastic constants didn't settle whether the structure is mechanically stable, and these results are for it with its symmetry kept."]}, "run_times": {"this_property": ["r²SCAN relaxation in a fixed cell, 7 runs (12 atoms, 784 k-points, spin-polarised): from 24 s (1 step) to 60 s (3 steps) on 16 vCPUs (AMD EPYC), summing to 4.3 min."]}}